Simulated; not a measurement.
{"formula": "CaGe(PO4)2", "space_group": "C2/m", "property": "infrared spectrum", "method": {"name": "r²SCAN, from the harmonic vibrations at Γ and the Born charges", "program": "dft", "known_error": "In our tests of r²SCAN on 200 measured infrared and Raman lines of 41 crystals, half of the frequencies were within 1.6% and nine in ten within 7%, soft ones worst, but no intensity was compared with a measurement."}, "notes": ["By symmetry, the optical modes are 9Ag + 6Bg, seen in Raman spectra alone; and 7Au + 11Bu, seen in infrared spectra alone.", "Only a few kinds of bond are examined in naming a mode's motion, so it may also stretch others.", "The lines are at their harmonic, transverse frequencies. Stability away from Γ wasn't calculated. Intensities are areas, averaged over directions and for a mole of the formula as it's written. A relative one has the largest as 100, and is null where symmetry forbids the line. Brackets give the direction of the field that is absorbed. Only the main shares of the kinetic energy are given.", "The remaining notes are on the crystal's structure and ground state.", "A measured crystal that otherwise matches it is reported with a distortion to a lower symmetry, which the calculated one lacks.", "The gap in r²SCAN is typically 20 to 30% too narrow, by our tests."], "caution": "Some of these results are doubtful; see the notes after them.", "values": {"infrared_active_lines": 18, "strongest_line_cm-1": 943, "its_intensity_km_per_mol": 2235, "total_intensity_km_per_mol": 9067, "highest_polar_longitudinal_frequency_cm-1": 1238, "lines": [{"frequency_cm-1": 23, "symmetry": "Au (∥ b)", "relative_intensity": 7, "raman_active": false, "kinetic_energy": "Ca 62%, O 35%"}, {"frequency_cm-1": 153, "symmetry": "Bu (⊥ b)", "relative_intensity": 3, "raman_active": false, "kinetic_energy": "Ca 80%"}, {"frequency_cm-1": 153, "symmetry": "Bg", "relative_intensity": null, "raman_active": true, "kinetic_energy": "O 100%", "motion": "turns PO₄ groups"}, {"frequency_cm-1": 174, "symmetry": "Au (∥ b)", "relative_intensity": 0, "raman_active": false, "kinetic_energy": "O 62%, Ca 19%, Ge 19%", "motion": "turns PO₄ groups"}, {"frequency_cm-1": 190, "symmetry": "Ag", "relative_intensity": null, "raman_active": true, "kinetic_energy": "O 74%, P 26%", "motion": "shifts PO₄ groups"}, {"frequency_cm-1": 210, "symmetry": "Bu (⊥ b)", "relative_intensity": 13, "raman_active": false, "kinetic_energy": "O 52%, Ca 33%"}, {"frequency_cm-1": 235, "symmetry": "Ag", "relative_intensity": null, "raman_active": true, "kinetic_energy": "O 73%, P 27%", "motion": "shifts PO₄ groups"}, {"frequency_cm-1": 239, "symmetry": "Bg", "relative_intensity": null, "raman_active": true, "kinetic_energy": "O 73%, P 27%", "motion": "shifts PO₄ groups"}, {"frequency_cm-1": 266, "symmetry": "Au (∥ b)", "relative_intensity": 3, "raman_active": false, "kinetic_energy": "O 96%", "motion": "turns PO₄ groups"}, {"frequency_cm-1": 274, "symmetry": "Bu (⊥ b)", "relative_intensity": 17, "raman_active": false, "kinetic_energy": "Ca 49%, O 41%"}, {"frequency_cm-1": 298, "symmetry": "Au (∥ b)", "relative_intensity": 37, "raman_active": false, "kinetic_energy": "O 52%, Ge 47%"}, {"frequency_cm-1": 317, "symmetry": "Bu (⊥ b)", "relative_intensity": 15, "raman_active": false, "kinetic_energy": "Ge 61%, O 23%"}, {"frequency_cm-1": 320, "symmetry": "Bg", "relative_intensity": null, "raman_active": true, "kinetic_energy": "O 99%", "motion": "turns PO₄ groups"}, {"frequency_cm-1": 404, "symmetry": "Ag", "relative_intensity": null, "raman_active": true, "kinetic_energy": "O 81%, P 19%"}, {"frequency_cm-1": 425, "symmetry": "Bu (⊥ b)", "relative_intensity": 1, "raman_active": false, "kinetic_energy": "O 67%, Ge 25%", "motion": "bends PO₄ groups"}, {"frequency_cm-1": 455, "symmetry": "Bu (⊥ b)", "relative_intensity": 15, "raman_active": false, "kinetic_energy": "O 65%, Ge 29%"}, {"frequency_cm-1": 455, "symmetry": "Ag", "relative_intensity": null, "raman_active": true, "kinetic_energy": "O 99%", "motion": "bends PO₄ groups"}, {"frequency_cm-1": 492, "symmetry": "Au (∥ b)", "relative_intensity": 2, "raman_active": false, "kinetic_energy": "O 93%", "motion": "bends PO₄ groups"}, {"frequency_cm-1": 509, "symmetry": "Bg", "relative_intensity": null, "raman_active": true, "kinetic_energy": "O 100%", "motion": "bends PO₄ groups"}, {"frequency_cm-1": 542, "symmetry": "Bu (⊥ b)", "relative_intensity": 15, "raman_active": false, "kinetic_energy": "O 70%, P 30%", "motion": "bends PO₄ groups"}, {"frequency_cm-1": 545, "symmetry": "Ag", "relative_intensity": null, "raman_active": true, "kinetic_energy": "O 69%, P 31%", "motion": "bends PO₄ groups"}, {"frequency_cm-1": 565, "symmetry": "Bg", "relative_intensity": null, "raman_active": true, "kinetic_energy": "O 66%, P 34%", "motion": "bends PO₄ groups"}, {"frequency_cm-1": 575, "symmetry": "Au (∥ b)", "relative_intensity": 1, "raman_active": false, "kinetic_energy": "O 60%, P 32%", "motion": "bends PO₄ groups"}, {"frequency_cm-1": 674, "symmetry": "Bu (⊥ b)", "relative_intensity": 18, "raman_active": false, "kinetic_energy": "O 64%, P 28%", "motion": "bends PO₄ groups"}, {"frequency_cm-1": 679, "symmetry": "Ag", "relative_intensity": null, "raman_active": true, "kinetic_energy": "O 83%, P 17%", "motion": "bends PO₄ groups"}, {"frequency_cm-1": 915, "symmetry": "Bg", "relative_intensity": null, "raman_active": true, "kinetic_energy": "O 63%, P 37%", "motion": "stretches P–O antisymmetrically"}, {"frequency_cm-1": 943, "symmetry": "Au (∥ b)", "relative_intensity": 100, "raman_active": false, "kinetic_energy": "O 60%, P 39%", "motion": "stretches P–O antisymmetrically"}, {"frequency_cm-1": 965, "symmetry": "Ag", "relative_intensity": null, "raman_active": true, "kinetic_energy": "O 72%, P 28%", "motion": "stretches P–O antisymmetrically"}, {"frequency_cm-1": 975, "symmetry": "Bu (⊥ b)", "relative_intensity": 33, "raman_active": false, "kinetic_energy": "O 84%, P 15%", "motion": "stretches P–O"}, {"frequency_cm-1": 1048, "symmetry": "Ag", "relative_intensity": null, "raman_active": true, "kinetic_energy": "O 92%", "motion": "stretches P–O"}, {"frequency_cm-1": 1072, "symmetry": "Bu (⊥ b)", "relative_intensity": 58, "raman_active": false, "kinetic_energy": "O 82%, P 18%", "motion": "stretches P–O"}, {"frequency_cm-1": 1146, "symmetry": "Bu (⊥ b)", "relative_intensity": 66, "raman_active": false, "kinetic_energy": "O 60%, P 40%", "motion": "stretches P–O antisymmetrically"}, {"frequency_cm-1": 1222, "symmetry": "Ag", "relative_intensity": null, "raman_active": true, "kinetic_energy": "O 57%, P 43%", "motion": "stretches P–O antisymmetrically"}]}, "structure": {"cell": {"a": 7.742, "b": 5.112, "c": 6.992, "beta": 92.7}, "sites": [["Ca", "2a", 0, 0, 0], ["Ge", "2c", 0, 0, 0.5], ["P", "4i", 0.3635, 0, 0.7167], ["O", "4i", 0.2338, 0, 0.5452], ["O", "4i", 0.2937, 0, 0.913], ["O", "8j", 0.0208, 0.2514, 0.3021]], "relaxed_in": "r²SCAN", "starting_structure": "a calculated one from the Open Quantum Materials Database"}, "ground_state": {"method": "r²SCAN", "program": "dft", "energy_above_hull_meV_per_atom": 0, "magnetic_order": "none"}, "notes_on_the_results": {"notes": ["The Born charges, as means over directions and each element's atoms, are 2.57 for Ca, 4.25 for Ge, 3.62 for P and −1.76 for O. A line's dipole needn't follow from the mean Born charges, since their principal values run from −2.99 to −1.07 for O.", "The polar mode at 23 cm⁻¹ is so soft that a small error in the forces would move it far.", "The lowest vibration at Γ, at 23 cm⁻¹, is too near zero to tell whether the crystal would distort."]}, "run_times": {"this_property": ["r²SCAN DFPT Γ-point phonons, permittivity and Born charges with their ground state (12 atoms, 75 k-points, further k-points of its own for the field's response): 23 s on 16 vCPUs (Intel Xeon)."]}}